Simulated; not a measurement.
{"formula": "ZnSnO3", "space_group": "R3c", "property": "point defect", "of": {"defect": "Pm on Zn's site"}, "method": {"name": "r²SCAN supercell at one k-point, searched from several starting structures in PBEsol, corrected for its size, and set against HSE06's band edges, with the 4f electrons of Pm held in the core, as many as Pm³⁺ has", "program": "VASP 6.6.1, with our DFT code for the band edges and the permittivity, and pydefect 0.10.1 for the correction", "known_error": "This sort of defect wasn't checked systematically, but donors' levels deeper than 0.1 eV were 0.4 eV from measured ones on average, and anion vacancies' 0.6 eV; any level at which the 4f shell of Pm gains or loses an electron is missing, and so is any charge that needs one; formation energies were 0.5 eV off for Schottky and Frenkel pairs, nearly all in halides, and a like calculation of neutral oxygen vacancies was 0.8 eV off."}, "notes": ["Charges from +1 to −1 were calculated, in a supercell of 80 atoms whose images lie 10.5 Å apart. There, at one mean-value k-point, away from Γ, VASP relaxed eight defect structures with PBEsol, and then, with r²SCAN, the best at each charge that the defect held. A relaxation stops, often at its first step in the second functional, once it is predicted to gain under 4 meV more in the first or 8 meV in the second, and that gain is counted. One that runs out of steps may have up to 50 meV left. The size correction (after Kumagai and Oba) uses a static permittivity of 13 to 22 by axis.", "The remaining notes are on the crystal's structure and ground state.", "The gap of an oxide of Zn, Cd, In or tetravalent Sn in r²SCAN is often half the real one."], "caution": "Some of these results are doubtful; see the notes after them.", "values": {"host_band_gap_eV": 3.14, "stable_charges": [1, 0], "transition_levels": [{"charges": "+1/0", "above_valence_band_eV": 3.13, "below_conduction_band_eV": 0.01, "kind": "shallow donor"}], "formation_energy_with_fermi_level_at_valence_band_top_eV": {"+1": -1.9, "0": 1.23}, "formation_energy_with_fermi_level_in_mid_gap_eV": -0.33, "growth_for_these_energies": {"favours_the_defect": "most", "chemical_potentials_from_elements_at_0_K_eV": {"Pm": -5.63, "Zn": -0.47}, "in_equilibrium_with": ["the phases into which the crystal would decompose, in its place", "elemental Sn", "solid ZnO from the Materials Project", "solid Pm₂Sn₂O₇ (structure by analogy)"]}}, "structure": {"cell": {"a": 5.27, "c": 14.02}, "sites": [["Zn", "6a", 0, 0, 0], ["Sn", "6a", 0, 0, 0.2179], ["O", "18b", 0.0358, 0.3569, 0.2876]], "relaxed_in": "r²SCAN", "starting_structure": "a calculated one from the Materials Project"}, "ground_state": {"method": "r²SCAN", "program": "our DFT code", "energy_above_hull_meV_per_atom": 32, "magnetic_order": "none"}, "notes_on_the_results": {"notes": ["Aligned by the mean electrostatic potential, HSE06's valence-band top lies 0.94 eV below r²SCAN's, and its conduction-band bottom 0.19 eV above r²SCAN's, whose gap is 2.01 eV with the supercell's settings. These values leave out spin–orbit coupling, which hardly changes the ground state's gap. Unless it is said below, a deep level stays put while those edges move, so its depth changes by that edge's shift.", "The level (+1/0) is shallow: no deeper state of its electron was found by a search that began in PBEsol, and a hydrogen-like model with a calculated band mass of 0.23 free-electron masses binds it by roughly 0.013 eV.", "At a charge of +1, it has 6 O at 2.21 to 2.61 Å, where Zn had 6 O at 1.99 to 2.33 Å, and lies 0.5 Å off the site.", "These energies put the crystal 32 meV per atom above its competing phases of other formulas, so it is taken as level with them, which narrows the chemical potentials' range or fixes them.", "The 4f electrons of Pm are held in the core, so any band edge, level or trapping that they would bring is left out. At a charge of −1 the extra electrons spread widely from each of the search's usual starting structures that settled in PBEsol, whose conduction band lies too low. So four distorted starting structures were relaxed again at a k-point where that band lies 0.81 eV higher. None gave a settled structure with those electrons localised in the gap. A DX centre isn't ruled out.", "O₂ is taken as no richer than at 1000 K and 1 bar, and all else is at 0 K. With the Fermi level less than 1.90 eV above the valence-band top its energy is below zero, so it would form until it had pushed the Fermi level back.", "Only the nearest neighbours are listed, so longer bonds may be left out. HSE06 often makes so wide a gap too narrow, by a few tenths of an eV or, in the widest, by over 2 eV, so levels may lie further from one edge or both than is given, and one just inside the true gap may be missed. The edges' error also passes into the formation energies of charged states, and of those with a shallow or localised carrier.", "The remaining notes are on the crystal's structure and ground state.", "Only estimates put some other structures of this formula higher, so one may still be lower. They rest partly on a stored DFT result in VASP's r²SCAN+rVV10, shifted by a fit to the scale of our DFT code's r²SCAN, and partly on a structure that a learned potential relaxed, and DFT didn't."]}, "run_times": {"this_property": ["Our DFT code, r²SCAN single point (10 atoms, 108 k-points): 4 s on 4 vCPUs (AMD EPYC).", "Our DFT code, HSE06 single point (10 atoms, 108 k-points): 14 s on 16 vCPUs (Intel Xeon).", "Our DFT code, r²SCAN single point with band energies (10 atoms, 196 k-points, bands at 4 k-points): 5 s on 4 vCPUs (AMD EPYC).", "Our DFT code, r²SCAN DFPT Γ-point phonons, permittivity and Born charges with their ground state (10 atoms, 5×5×5 k-mesh, further k-points of its own for the field's response): 28 s on 16 vCPUs (AMD EPYC).", "pydefect, finite-size charge corrections, 10 runs: 2 to 3 s each on 4 vCPUs, summing to 22 s.", "Its runs, timed or not, include those on the perfect crystal, and any on an element, but not those behind its hull of competing phases."]}}